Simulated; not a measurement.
{"formula": "MnSnO3", "space_group": "R-3", "property": "dielectric response", "method": {"name": "r²SCAN+U (U = 1.7 eV on Mn) finite displacements for the vibrations and the Born charges, by forces and Berry phases, and HSE06 perturbation theory for the electronic permittivity, at 0 K, in its magnetic order", "program": "dft", "known_error": "In our tests of this method on magnetic insulators in which HSE06 gave a value, most of them with a U, the electronic permittivity was typically 5% from the measured one (12 crystals, whose mean errors reached 10%), and the static one typically 7% (15, many measured at room temperature, whose mean errors reached 21%)."}, "notes": ["The indices and the reflectance, at normal incidence, hold well below the gap and above the vibrations, and the polarisability is by Clausius and Mossotti's relation. A single permittivity is a mean over directions, and the single index and the reflectance follow from the mean electronic permittivity. The principal indices are listed lowest first, and the birefringence is their spread.", "Tensors have x along a and y in the plane of a and b, and a Born tensor is that of the atom at its site's listed position, with a row for each direction of the field.", "The listed frequencies are harmonic, at Γ and transverse, with each degenerate set given once. Stability away from Γ wasn't calculated.", "The values leave out spin–orbit coupling.", "The remaining notes are on the crystal's structure and ground state.", "In our tests on oxides of divalent Mn or Ni, the gap in r²SCAN with a U was mostly too narrow, by up to 1.8 eV.", "r²SCAN+U can choose the wrong magnetic order, or give one to a crystal that really has none."], "caution": "Some of these results are doubtful; see the notes after them.", "values": {"static_permittivity": 12.1, "electronic_permittivity": 3.99, "ionic_permittivity": 8.13, "refractive_index": 2.0, "principal_refractive_indices": [1.952, 2.021, 2.021], "birefringence": 0.069, "reflectance_below_the_gap": 0.111, "electronic_polarisability_Å3_per_formula_unit": 7.21, "static_permittivity_tensor": [[11.3, 0, 0], [0, 11.3, 0], [0, 0, 13.7]], "electronic_permittivity_tensor": [[4.08, 0, 0], [0, 4.08, 0], [0, 0, 3.81]], "born_charges_e": [{"site": "Mn", "mean": 2.49, "tensor": [[2.44, 0.04, 0], [-0.04, 2.44, 0], [0, 0, 2.58]]}, {"site": "Sn", "mean": 3.92, "tensor": [[4.16, -0.03, 0], [0.03, 4.16, 0], [0, 0, 3.46]]}, {"site": "O", "mean": -2.14, "tensor": [[-1.99, 0.04, -0.35], [0.04, -2.41, -0.12], [-0.44, -0.19, -2.01]]}], "infrared_active_frequencies_cm-1": [184, 200, 302, 334, 442, 471, 507, 591], "permittivity_that_each_adds": [0.51, 2.32, 2.39, 0.31, 1.45, 0.66, 0.47, 0.01], "other_optical_frequencies_cm-1": [139, 185, 186, 236, 284, 354, 418, 534, 598, 616], "highest_polar_longitudinal_frequency_cm-1": 648}, "structure": {"cell": {"a": 5.371, "c": 14.531}, "sites": [["Mn", "6c", 0, 0, 0.1375], ["Sn", "6c", 0, 0, 0.3485], ["O", "18f", 0.0172, 0.3091, 0.2541]], "relaxed_in": "r²SCAN+U (U = 1.7 eV on Mn)", "starting_structure": "a measured one from the Crystallography Open Database"}, "ground_state": {"method": "r²SCAN+U", "program": "dft", "energy_above_hull_meV_per_atom": 1, "magnetic_order": "antiferromagnetic"}, "notes_on_the_results": {"notes": ["Perturbation theory here doesn't take r²SCAN with spin, so the electronic permittivity is HSE06's, on the same structure. The field's k-mesh was a little too coarse. So HSE06's response is corrected by half of the change that PBEsol+U shows from that mesh to a converged one, since HSE06's electronic permittivity changed by about that share in our tests. Uncorrected, the mean electronic permittivity is 3.97.", "Of the 8.13 that the ions add to the mean permittivity, 2.39 comes from the vibration at 302 cm⁻¹ (kinetic energy 89% O), 2.32 from that at 200 cm⁻¹ (65% Mn and 29% O) and 1.45 from that at 442 cm⁻¹ (92% O). The lowest vibration that adds 0.1 or more is at 184 cm⁻¹ (70% Mn and 26% Sn), and adds 0.51. The polar vibrations' mean frequency, weighted by what each adds and taken over inverse squares, is 266 cm⁻¹.", "The lowest optical vibration's kinetic energy is 58% Sn and 40% Mn, and the highest one's 100% O.", "The structure's symmetry forbids piezoelectricity.", "For comparison, the crystal was relaxed again and calculated wholly in PBEsol, with a U of 3.9 eV on Mn. Its volume there is 0.3% larger. That gives a mean electronic permittivity of 4.65 and a static one of 13.1, with the lowest vibration at 133 cm⁻¹. That relaxation, and any run in PBEsol with phonons or Berry phases, count in this record's times, but not in its values."]}, "run_times": {"this_property": ["r²SCAN+U finite-difference Γ-point phonons with their ground state (10 atoms, 5×5×5 k-mesh, spin-polarised): 3.7 min on 16 vCPUs (AMD EPYC).", "r²SCAN+U single point with Berry-phase polarisation (10 atoms, 6×6×6 k-mesh, spin-polarised): 50 s on 4 vCPUs (AMD EPYC).", "r²SCAN+U single point with Berry-phase polarisation, 10 runs (10 atoms, 6×6×6 k-mesh, spin-polarised): 29 to 49 s each on 16 vCPUs (AMD EPYC), summing to 6.7 min.", "HSE06 single point (10 atoms, 50 k-points, spin-polarised): 45 s on 16 vCPUs (AMD EPYC).", "HSE06 DFPT permittivity and Born charges with their ground state (10 atoms, 50 k-points, spin-polarised): 9.6 min on 16 vCPUs (AMD EPYC).", "PBEsol+U single point, 3 runs (10 atoms, spin-polarised): from 10 s (98 k-points) to 26 s (7×7×7 k-mesh) on 4 vCPUs (AMD EPYC), summing to 59 s.", "PBEsol+U single point with band energies, 2 runs (10 atoms, 7×7×7 k-mesh, spin-polarised): 13 s (bands at 91 k-points) and 17 s (bands at 89 k-points) on 16 vCPUs (AMD EPYC).", "PBEsol+U single point with band energies, 3 runs (10 atoms, 7×7×7 k-mesh, spin-polarised): from 25 s (bands at 19 k-points) to 33 s (bands at 28 k-points) on 4 vCPUs (AMD EPYC), summing to 85 s.", "PBEsol+U DFPT permittivity and Born charges with their ground state, 2 runs (10 atoms, spin-polarised): 33 s (50 k-points) and 2.8 min (6×6×6 k-mesh, 6×6×6 k-mesh for the field's response in a reduced basis) on 16 vCPUs (AMD EPYC).", "PBEsol+U relaxation (10 atoms, 98 k-points, spin-polarised, 5 steps): 29 s on 4 vCPUs (AMD EPYC).", "PBEsol+U DFPT Γ-point phonons, permittivity and Born charges with their ground state (10 atoms, 6×6×6 k-mesh, 6×6×6 k-mesh for the field's response in a reduced basis, spin-polarised): 5.8 min on 16 vCPUs (AMD EPYC).", "Together these used 8.3 vCPU-hours."]}}